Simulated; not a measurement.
{"what": "The passage of one Rh atom through monolayer 1H-MoS₂ with Nb in place of one Mo.", "series": ["Metals through monolayer 1H-MoS₂ with Nb in place of one Mo (the metal changes)", "Rh through openings in monolayer 1H-MoS₂ (the opening changes)"], "method": "Plane-wave PAW DFT in our DFT code, with a smooth cutoff about 450 eV, Gaussian smearing of 0.01 eV, a dipole correction and a search for lower electronic states at each minimum and top. Structures, and every value that names no other method, are from r²SCAN+rVV10 on Γ alone, at its own lattice constant. The values of HSE06+rVV10, rev-vdW-DF2, RPBE are single points at those structures, and not their own minima or saddles. HSE06's rVV10 has our DFT code's own fitted damping. RPBE has no dispersion. Each value under energies includes the change that r²SCAN+rVV10 gave on a Γ-centred 3×3 k-mesh. The periodic cell is neutral, with one guest, and the sheet free-standing, with no substrate, metal film or field. Energies are static, with no zero-point or thermal terms, and with collinear spin and no spin–orbit coupling.", "search": "The learned potential PET-MAD-S 1.6 proposed the structures: it dropped the atom on up to ten spots of each face (or of one, where they're alike) and put it at 16 random places in the sheet, all within 2.4 Å of the defect's middle, and relaxed 14 ways through, of which 3 had their minima relaxed in DFT. The minima and tops given here were then relaxed in r²SCAN+rVV10, with every atom free and the cell fixed, the tops by a climbing elastic band. The atom was also dropped into the widest channel in r²SCAN+rVV10 itself. The path is the lowest over all those hops, which may be joined through copies by symmetry. Hops that looked far lower than the highest weren't climbed. No path was tried on which the atom stays behind in place of one of the sheet's, so a lower route may exist.", "lab_check": "The barriers are unchecked, as we found no measured one for a metal's passage through a known opening. Against related measurements, mostly on supported sheets or bulk crystals, r²SCAN+rVV10 missed two of our marks. Taking a top under the free atom's energy plus 0.3 eV as passable, it gave 4 of 5 reported outcomes (3 of them inferred with DFT's help), but not the only one that was blocked, Au at bilayer silica. For K on graphene it gave a binding 46% (0.46 eV) stronger, and a height just over 7% lower, than those on graphite, against marks of 25% and 7%. It met our marks on 6 bond lengths in graphene's holes (1.2% off on average; 4 are EXAFS fits of N-doped carbon powders) and on adatoms' sites and magnetism (5 of 6 right, but not Co's site).", "known_errors": "The search can miss a lower path or minimum. A second one, with other random starts and twice the effort, moved 5 of 58 random cases' barriers by over 0.1 eV: one down by 0.4 eV (53%), and four up by 8 to 14%. Another learned potential led DFT to a barrier over 0.1 eV lower in 2 of 27 (by 4 to 5%), and to such a deeper minimum in 1 of 28 (by 7% of its binding). Cells about twice as large moved 10 barriers by 0.05 eV on average (1.5% of their mean, but 45% of the smallest), and their binding energies by up to 7%, though the cases that depend most on the k-mesh weren't among them. In 4 cases VASP, on the same structures, differed by up to 0.02 eV in the barrier (at most 8%) and up to 0.13 eV in the binding energy (29% of that one).", "definitions": "A minimum counts if the guest has pulled none of the sheet's atoms from its place and lies within 3.2 Å of the defect's axis, or else only where no other was found. A landing is the lowest such one that an atom dropped from that side relaxed into, which can lie within the sheet, or at which the proposed paths stopped at over 2.1 Å from the middle on that side, if the way from there has the same top. A barrier is the path's top over that landing, so it leaves out the energy to get away again afterwards. The binding energy is the free atom's and the empty sheet's, less that of the deepest minimum that counts, which needn't lie on the path. A height is over the sheet's middle plane, as that lies about the atom. The solid metal is fcc Rh.", "empty_sheet": {"cell": "Mo26S54Nb1", "unstrained_lattice_constant_A": 3.172, "faces_are_alike": true, "widest_straight_channel_radius_to_the_nuclei_A": 1.82, "cell_moment_muB": {"r²SCAN+rVV10": 1.0, "HSE06+rVV10": 1.0, "rev-vdW-DF2": 1.0, "RPBE": 1.0}, "highest_filled_and_lowest_empty_level_from_the_upper_vacuum_eV": {"r²SCAN+rVV10": [-6.12, -5.98], "HSE06+rVV10": [-6.37, -6.03]}, "about": "This is the lowest form that was found from starts near the plain cut. One whose atoms have hopped to other sites could be lower.", "largest_move_as_the_opening_relaxed_A": 0.05}, "free_atom_moment_muB": {"r²SCAN+rVV10": 3.0, "HSE06+rVV10": 3.0, "rev-vdW-DF2": 3.0, "RPBE": 3.0}, "outcome": "In r²SCAN+rVV10 the cell's moment is 2 μB at the upper landing and 0 at the top, so the barrier assumes that the spin changes freely on the way.", "energies": {"barrier_from_above_eV": {"r²SCAN+rVV10": 4.1, "HSE06+rVV10": 4.0, "rev-vdW-DF2": 3.78, "RPBE": 4.27}, "binding_energy_eV": {"r²SCAN+rVV10": 3.87, "HSE06+rVV10": 3.77, "rev-vdW-DF2": 3.99, "RPBE": 3.15}, "top_over_the_free_atom_eV": {"r²SCAN+rVV10": 0.23, "HSE06+rVV10": 0.23, "rev-vdW-DF2": -0.22, "RPBE": 1.13}, "deepest_minimum_over_the_solid_metal_eV": {"r²SCAN+rVV10": 1.92}, "top_over_the_solid_metal_eV": {"r²SCAN+rVV10": 6.02}, "deepest_minimum_over_an_adatom_on_the_perfect_sheet_eV": {"r²SCAN+rVV10": -0.88, "HSE06+rVV10": -1.13, "rev-vdW-DF2": -0.71, "RPBE": -0.8}, "top_over_an_adatom_on_the_perfect_sheet_eV": {"r²SCAN+rVV10": 3.21, "HSE06+rVV10": 2.88, "rev-vdW-DF2": 3.07, "RPBE": 3.48}}, "agreement": {"barrier_from_above": "The 4 functionals span 0.49 eV (12% of r²SCAN+rVV10's value), and agree on the sign.", "binding_energy": "The 4 functionals span 0.84 eV (22% of r²SCAN+rVV10's value), and agree on the sign.", "top_over_the_free_atom": "The 4 functionals span 1.35 eV (587% of r²SCAN+rVV10's value), and differ in sign."}, "rates": {"about": "log₁₀ of the passages a second of an atom at the upper landing, by Arrhenius's law with an assumed, and not calculated, attempt frequency of 10¹³ per second. It leaves out getting away on the far side, and the atom's leaving by easier ways.", "at_100_C": {"r²SCAN+rVV10": -42.4, "HSE06+rVV10": -41.0, "rev-vdW-DF2": -38.1, "RPBE": -44.7, "spread_in_decades": 6.6}, "at_400_C": {"r²SCAN+rVV10": -17.7, "HSE06+rVV10": -16.9, "rev-vdW-DF2": -15.3, "RPBE": -19.0, "spread_in_decades": 3.7}}, "landing_from_above": {"height_A": 2.81, "nearest_neighbours_A": {"S": [2.31, 2.31, 2.31], "Nb": [2.83]}, "guest_hirshfeld_moment_muB": 1.33, "guest_bader_charge_e": 0.42, "largest_move_of_a_sheet_atom_A": 0.11, "cell_moment_muB": {"r²SCAN+rVV10": 2.0, "HSE06+rVV10": 2.0, "rev-vdW-DF2": 2.0, "RPBE": 2.0}, "highest_filled_and_lowest_empty_level_from_the_upper_vacuum_eV": {"r²SCAN+rVV10": [-5.55, -4.88], "HSE06+rVV10": [-5.91, -4.47]}}, "top_of_the_path": {"height_A": 0.35, "nearest_neighbours_A": {"S": [2.24, 2.25, 2.43], "Mo": [2.32, 2.67, 2.9], "Nb": [2.97]}, "guest_hirshfeld_moment_muB": 0.0, "guest_bader_charge_e": 0.07, "sheet_bonds_opened": ["Mo–Nb from 3.20 to 4.60 Å", "Mo–S from 2.40 to 4.36 Å", "Mo–S from 2.40 to 3.71 Å"], "sheet_bonds_made": ["Mo–S from 3.96 to 2.53 Å", "Mo–S from 3.96 to 2.52 Å"], "largest_move_of_a_sheet_atom_A": 1.51, "cell_moment_muB": {"r²SCAN+rVV10": 0.0, "HSE06+rVV10": 0.0, "rev-vdW-DF2": 0.0, "RPBE": 0.0}, "highest_filled_and_lowest_empty_level_from_the_upper_vacuum_eV": {"r²SCAN+rVV10": [-5.41, -5.06], "HSE06+rVV10": [-5.7, -4.9]}, "energy_of_bending_the_sheet_alone_eV": 6.49}, "path": {"about": "From above to below, in r²SCAN+rVV10, without the finer mesh. Energies count from the landing from above, and the images' include the smearing's entropy.", "steps": [{"minimum_eV": 0.0, "height_A": 2.81, "nearest_neighbours_A": {"S": [2.31, 2.31, 2.31], "Nb": [2.83]}}, {"hop": "not climbed, as it looked far lower than the highest"}, {"minimum_eV": 0.26, "height_A": 2.88, "nearest_neighbours_A": {"S": [2.3, 2.31, 2.32], "Mo": [2.89]}}, {"hop": "a copy of another by symmetry", "top_eV": 4.04, "images_height_A": [2.88, 2.19, 1.75, 1.22, 0.77, 0.7, 0.35, 0.0], "images_eV": [0.26, 1.78, 1.91, 2.94, 3.17, 3.16, 4.04, 3.25], "images_cell_moment_muB": [2.0, 2.0, 0.0, 0.0, 0.0, 0.0, 0.0, 0.0]}, {"minimum_eV": 3.25, "height_A": -0.0, "nearest_neighbours_A": {"S": [2.25, 2.25, 2.43, 2.43], "Mo": [2.32, 2.6, 2.67], "Nb": [3.11]}}, {"hop": "climbed", "top_eV": 4.04, "images_height_A": [-0.0, -0.35, -0.7, -0.77, -1.22, -1.75, -2.19, -2.88], "images_eV": [3.25, 4.04, 3.16, 3.17, 2.94, 1.91, 1.78, 0.26], "images_cell_moment_muB": [0.0, 0.0, 0.0, 0.0, 0.0, 0.0, 2.0, 2.0]}, {"minimum_eV": 0.26, "height_A": -2.88, "nearest_neighbours_A": {"S": [2.3, 2.31, 2.32], "Mo": [2.89]}}, {"hop": "not climbed, as it looked far lower than the highest"}, {"minimum_eV": 0.0, "height_A": -2.81, "nearest_neighbours_A": {"S": [2.31, 2.31, 2.31], "Nb": [2.83]}}], "crosses_this_far_from_the_axis_A": 3.1, "higher_paths_tops_eV": [4.15, 4.34, 4.61]}, "structures": {"about": "Cartesian positions in Å, from r²SCAN+rVV10, of the guest and of 24 of the sheet's atoms about its way.", "cell": [[14.276, 8.242, 0.0], [-14.276, 8.242, 0.0], [0.0, 0.0, 17.0]], "empty": ["Mo 3.20 -0.01 0.00", "S -3.17 1.83 1.55", "S -3.17 1.83 -1.55", "Nb 0.00 0.00 0.00", "S 1.63 -0.94 1.56", "S 1.63 -0.94 -1.56", "Mo -1.59 2.78 0.00", "S 0.00 1.88 1.56", "S 0.00 1.88 -1.56", "Mo 1.59 2.78 0.00", "Mo -3.18 -5.50 0.00", "Mo 0.00 -5.49 0.00", "Mo -1.61 -2.77 0.00", "S 0.00 -3.66 1.55", "S 0.00 -3.66 -1.55", "Mo 1.61 -2.77 0.00", "Mo -4.78 -2.76 0.00", "S -3.19 -3.68 1.55", "S -3.19 -3.68 -1.55", "S -4.78 -0.92 1.55", "S -4.78 -0.92 -1.55", "Mo -3.20 -0.01 0.00", "S -1.63 -0.94 1.56", "S -1.63 -0.94 -1.56"], "landing_from_above": ["Rh 0.00 0.00 2.85", "Mo 3.20 0.02 0.02", "S -3.20 1.85 1.57", "S -3.18 1.83 -1.55", "Nb 0.00 0.00 0.03", "S 1.70 -0.98 1.64", "S 1.60 -0.93 -1.54", "Mo -1.62 2.76 0.02", "S 0.00 1.96 1.64", "S 0.00 1.85 -1.54", "Mo 1.62 2.76 0.02", "Mo -3.18 -5.51 -0.01", "Mo 0.00 -5.50 0.00", "Mo -1.58 -2.78 0.02", "S 0.00 -3.69 1.57", "S 0.00 -3.67 -1.55", "Mo 1.58 -2.78 0.02", "Mo -4.76 -2.75 0.00", "S -3.19 -3.69 1.56", "S -3.17 -3.67 -1.56", "S -4.79 -0.91 1.56", "S -4.76 -0.91 -1.56", "Mo -3.20 0.02 0.02", "S -1.70 -0.98 1.64", "S -1.60 -0.93 -1.54"], "top_of_the_path": ["Rh -2.04 -2.08 0.43", "Mo 3.13 -0.01 0.02", "S -3.23 2.12 1.66", "S -3.19 1.97 -1.52", "Nb -0.05 0.10 0.12", "S 1.58 -1.00 1.60", "S 1.52 -0.93 -1.52", "Mo -1.62 2.89 0.05", "S -0.01 2.01 1.63", "S -0.04 1.92 -1.51", "Mo 1.58 2.81 0.03", "Mo -3.52 -5.64 -0.07", "Mo 0.46 -5.72 -0.09", "Mo -1.49 -4.26 -0.14", "S 0.19 -3.85 1.51", "S 0.25 -3.87 -1.70", "Mo 1.65 -2.80 -0.04", "Mo -4.84 -2.73 0.06", "S -3.33 -3.78 1.61", "S -3.35 -3.70 -1.57", "S -4.82 -0.86 1.64", "S -4.74 -0.84 -1.44", "Mo -3.23 0.30 0.17", "S -1.73 -0.41 1.90", "S -1.70 -0.77 -1.36"]}, "run_times": ["relaxation with r²SCAN+rVV10 in our DFT code (3 atoms): 6 s on 8 vCPUs (AMD EPYC).", "starting structures, relaxed by the learned potential PET-MAD-S 1.6 (81 atoms): 45 s on 4 vCPUs (AMD EPYC).", "r²SCAN+rVV10 relaxations in our DFT code, with searches for lower electronic states, 19 runs (81 to 82 atoms): 145 to 437 s each on 16 vCPUs (AMD EPYC).", "a search for resting places and paths, by the learned potential PET-MAD-S 1.6 (82 atoms): 2,743 s on 8 vCPUs (AMD EPYC).", "r²SCAN+rVV10 climbing elastic band in our DFT code, with a search for lower electronic states at its top, 7 runs (82 atoms): 266 to 3,044 s each on 16 vCPUs (AMD EPYC).", "single points in our DFT code, with searches for lower electronic states, by r²SCAN+rVV10, rev-vdW-DF2, RPBE, 4 runs (1 to 82 atoms): 60 to 639 s each on 16 vCPUs (AMD EPYC).", "HSE06+rVV10 single point in our DFT code, started from r²SCAN+rVV10's, with searches for lower electronic states, 3 runs (1 to 82 atoms): 14 to 78 s each on one H200.", "HSE06+rVV10 single point in our DFT code, started from r²SCAN+rVV10's, with searches for lower electronic states (82 atoms): 58 s on one H100.", "single points in our DFT code, with searches for lower electronic states, by r²SCAN+rVV10 (81 atoms): 293 s on 16 vCPUs (AMD EPYC).", "r²SCAN+rVV10 relaxation of the solid metal in our DFT code (1 atoms): 10 s on 8 vCPUs (AMD EPYC)."]}